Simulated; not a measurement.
{"defect": "interstitial O", "place": "4.4 Å into the amorphous SiO₂ from interface 1, orthorhombic Hf₀.₅Zr₀.₅O₂(100) under amorphous SiO₂", "stack": "orthorhombic Hf₀.₅Zr₀.₅O₂(100) on amorphous SiO₂", "series": ["interstitial O in a stack of orthorhombic Hf₀.₅Zr₀.₅O₂(100) on amorphous SiO₂, by its depth at interface 2, orthorhombic Hf₀.₅Zr₀.₅O₂(100) over amorphous SiO₂"], "model": "The clean cell has 261 atoms and is 11.3 × 11.3 Å in the plane. It repeats 13 Å of orthorhombic Hf₀.₅Zr₀.₅O₂ and 13 Å of amorphous SiO₂, with no vacuum. The periodic stack has 13 Å of orthorhombic Hf₀.₅Zr₀.₅O₂(100), at its own lattice, and 13 Å of amorphous SiO₂, with two abrupt interfaces and no hydrogen. The crystal's longest axis is normal to the interfaces, so it is polarised along them, and not across them. The glass was melted and quenched between the crystal's faces, with springs to keep the crystal whole, on the learned potential NEP89, and then annealed on the learned potential PET-MAD, while a restraint kept the layers from polarising along the normal. This one was chosen from 8 that r²SCAN relaxed, by their energies, gaps, built-in fields and odd coordinations. It was made with Hf, of which Zr then replaced half, in an ordered pattern. r²SCAN aged it by keeping whichever of 252 local disturbances lowered it, and relaxed its atoms and its period. It is one model of many possible local structures.", "method": "Plane-wave PAW DFT in our DFT code, with waves that fade out about a cutoff of 510 eV and end at 561, the one k-point (¼, ¼, ¼) and 0.01 eV of Gaussian smearing. The meta-GGA r²SCAN and the screened hybrid HSE06 each relaxed all the atoms, at a fixed lattice. The learned potential PET-MAD, which knows no charge, relaxed 104 starts near this site and proposed 31 forms. Rough neutral single points, and then the relaxed states' orbitals, suggested which charges could be stable with the Fermi level between about -0.6 and 6.9 eV on HSE06's scale below. No charge past ±4 was tried, nor past ±2 in a cell that differs from the clean one only by an O atom or an added H. r²SCAN relaxed the likeliest forms, and some that were built by rule, with the charge +2, +1, 0, −1 or −2. In each charge that it held, it also relaxed any new form among the lowest two that another learned potential found from those forms and 32 or more distortions. That search had two rounds, whose starts and forms are counted together, repeats included. The second had more and other distortions, and handed up to twice as many forms to r²SCAN. HSE06 relaxed the lowest of them and further starts, with the charge +1, 0, −1 or −2. Each charge's lowest state was then solved again, in every functional, with a free spin and a search for lower electronic states. A charge counts only if it stays at the defect. Its periodic images are removed by this study's own solution of Komsa and Pasquarello's model, with a Gaussian charge and a fitted dipole between layers of calculated permittivity, lined up at the far atoms. As a check, HSE06 relaxed each state again in a cell of twice the area, without that search. A layer's band edges are calculated apart, in the same functional on a k-mesh, and lined up by the potential at its inner atoms. They are the bulk material's, and lack a thin layer's confinement, though a monolayer's are those of the lone sheet. A crystal's have r²SCAN's shift from spin–orbit coupling, which nothing else has, and a glass's lie in the tails of its bands. No energy has vibrations or temperature.", "known_errors": "Against 10 measured levels of dangling bonds at Si and SiC under SiO₂, HSE06 was 0.58 eV off on average (28% of the gap). That failed our check, as it did no better between like cases than predicting no change. On Si its +1/0 levels were on average 0.31 eV too low (28%), and its 0/−1 levels 0.13 eV too high (12%). On SiC those of a C adatom over a second-layer C, which may not be the measured centre, were 2.01 eV too high (62%). Against 46 measured levels of main-group defects in bulk crystals, placed in the middle of such stacks' channels, HSE06 gave a value for 43, and was 0.13 eV off on average (7% of the gap). That missed our marks, but beat predicting no change between like cases. Against 24 measured levels of transition metals placed likewise, HSE06 was 0.18 eV off on average (13% of the gap). That passed our check. Against 9 measured levels in insulators, which are less surely assigned, HSE06 gave a value for 7, and was 0.54 eV off on average (8% of the insulator's calculated gap), mostly too low. That missed our marks, but beat predicting no change between like cases. Against 36 measured valence offsets at insulators, HSE06 was 0.73 eV off on average (36% of their size), mostly too low. That missed our marks, but beat predicting no change between like cases. HSE06's isotropic hyperfine couplings were a median of 22% from 9 measured ones. That missed our marks, but beat predicting no change between like cases. A 4×4 k-mesh moved r²SCAN's formation energies of seven defects by up to 0.03 eV (about 1%) in a stack on Si that is 12 Å wide, and a Si vacancy's by 0.18 eV (about 5%) in one of 11 Å. The search for forms had one round unless the method says two, and it can miss a lower one, above all in a glass. After one round, a harder search put some charge over 0.1 eV lower in r²SCAN in 18 of 70 random defects, by 0.55 eV on average (19% of those formation energies) and up to 1.3. After two, a third round did so in 8 of 50 others, by 0.47 eV on average (23% of those formation energies) and up to 1.0. A state with fewer than two unpaired electrons had our DFT code's light search for lower electronic states, and its standard one lowered none of 180 such states. In 139 defects, VASP's r²SCAN levels on the same structures differed by 0.02 eV on average (0.8% of the first layer's HSE06 gap).", "notes": ["In HSE06's charge 0 and −1 the added atom has displaced one of the stack's own, which leaves O231 or O238 as the interstitial. ", "In HSE06's charge −2 the added atom has pushed one of the stack's own over 2 Å away. The place given is the added atom's, and the trap may lie several Å from it.", "A cell of twice the area moves HSE06's energy of charge −2 by -0.22 eV, so the values aren't converged to better than that.", "The defect may have further levels in its own layer's wider gap, since a charge whose orbital lies in the bands of orthorhombic Hf₀.₅Zr₀.₅O₂ can't be kept on it here.", "In charge −2 it lies 6.4 Å into the amorphous SiO₂ from interface 2, orthorhombic Hf₀.₅Zr₀.₅O₂(100) over amorphous SiO₂."], "conventions": "Edges, levels and orbitals count from each functional's own valence edge of orthorhombic Hf₀.₅Zr₀.₅O₂, where that layer comes nearest to the defect. A formation energy has the Fermi level there, and exchanges atoms with O₂ molecules. Atoms keep their numbers in the clean stack. The near atoms' places count from the defect's centre, with z across the layers. Each is at its periodic image nearest that, so a bond may cross the cell's edge. An IAO charge is an atom's charge in our DFT code's intrinsic atomic orbitals. A distortion includes any shift of whole layers against each other, which so small a cell can exaggerate.", "band_edges_eV": {"HSE06": {"orthorhombic Hf₀.₅Zr₀.₅O₂": {"valence": 0.0, "conduction": 5.57}, "amorphous SiO₂": {"valence": -0.59, "conduction": 6.88}}, "HISS": {"orthorhombic Hf₀.₅Zr₀.₅O₂": {"valence": 0.0, "conduction": 6.44}, "amorphous SiO₂": {"valence": -0.63, "conduction": 7.91}}, "TASK": {"orthorhombic Hf₀.₅Zr₀.₅O₂": {"valence": 0.0, "conduction": 5.2}, "amorphous SiO₂": {"valence": -0.59, "conduction": 7.91}}, "r²SCAN": {"orthorhombic Hf₀.₅Zr₀.₅O₂": {"valence": 0.0, "conduction": 4.45}, "amorphous SiO₂": {"valence": -0.51, "conduction": 5.86}}, "G₀W₀ from HSE06, in the bulk crystal, on HSE06's scale, with no like correction to the defect's levels": {"known_error": "G₀W₀'s edges aren't shown to be better than the hybrids'. It has no vertex terms or vibrations, its gap of Si is 1.41 eV, or 26% over the 1.12 measured at room temperature, and a start from r²SCAN made seven crystals' gaps 6 to 15% narrower.", "orthorhombic Hf₀.₅Zr₀.₅O₂": {"valence": -0.77, "conduction": 5.62}}}, "lowest held charges as the Fermi level rises through the gap of orthorhombic Hf₀.₅Zr₀.₅O₂": {"HSE06": ["0", "−1", "−2"], "HISS": ["0", "−1", "−2"], "TASK": ["0", "−1", "−2"], "r²SCAN": ["0", "−1", "−2"]}, "charge_transition_levels": [{"charges": "0/−1", "eV": {"HSE06": 3.03, "HISS": 3.58, "TASK": 2.02, "r²SCAN": 2.08}, "against orthorhombic Hf₀.₅Zr₀.₅O₂": {"in the gap": ["HSE06", "HISS", "TASK", "r²SCAN"]}, "in_HSE06": {"both_charges_can_be_the_lowest": true, "mass_weighted_distortion_angstrom_root_u": 6.9, "note": "The two charges differ in their bonds, so the distortion and any relaxation energy include that rebonding, which may have a barrier.", "from the edges of orthorhombic Hf₀.₅Zr₀.₅O₂, eV": {"over_valence": 3.03, "under_conduction": 2.54}, "from the edges of amorphous SiO₂, eV": {"over_valence": 3.62, "under_conduction": 3.85}, "at the fixed atoms of charge −1": {"vertical_level_eV": 0.33, "relaxation_energy_eV": 2.7}, "eV in a cell of twice the area": 3.03}}, {"charges": "−1/−2", "eV": {"HSE06": 4.58, "HISS": 5.42, "TASK": 4.48, "r²SCAN": 3.77}, "against orthorhombic Hf₀.₅Zr₀.₅O₂": {"in the gap": ["HSE06", "HISS", "TASK", "r²SCAN"]}, "in_HSE06": {"both_charges_can_be_the_lowest": true, "mass_weighted_distortion_angstrom_root_u": 18.9, "note": "The two charges differ in their bonds, so the distortion and any relaxation energy include that rebonding, which may have a barrier.", "from the edges of orthorhombic Hf₀.₅Zr₀.₅O₂, eV": {"over_valence": 4.58, "under_conduction": 0.98}, "from the edges of amorphous SiO₂, eV": {"over_valence": 5.18, "under_conduction": 2.3}, "at the fixed atoms of charge −2": {"vertical_level_eV": 1.77, "relaxation_energy_eV": 2.81}, "eV in a cell of twice the area": 4.4}}], "U = E(q+1) + E(q−1) − 2E(q), in eV, by q": {"−1": {"HSE06": 1.55, "HISS": 1.84, "TASK": 2.47, "r²SCAN": 1.69}}, "charge_states": [{"charge": "0", "formation_energy_eV": {"HSE06": 1.09, "HISS": 1.05, "r²SCAN": 1.04}, "in_HSE06": {"net_spin_moment_mu_B": 0, "atoms": [{"atom": "O262", "bonds_angstrom": {"Si173": 1.617, "Si164": 1.618}, "bond_angles_degrees": [145.8], "iao_charge": -0.92}, {"atom": "Si164", "bonds_angstrom": {"O238": 1.603, "O246": 1.617, "O262": 1.618, "O231": 1.672}, "bond_angles_degrees": [104.5, 108.2, 109.8, 110.0, 111.4, 112.8], "iao_charge": 1.86, "iao_charge_in_the_clean_stack": 1.85}, {"atom": "O218", "bonds_angstrom": {"O231": 1.441, "Si178": 1.646}, "bond_angles_degrees": [124.8], "iao_charge": -0.49, "iao_charge_in_the_clean_stack": -0.9}, {"atom": "Si173", "bonds_angstrom": {"O228": 1.596, "O221": 1.604, "O148": 1.612, "O262": 1.617}, "bond_angles_degrees": [105.7, 107.1, 108.3, 108.4, 112.1, 114.9], "iao_charge": 1.86, "iao_charge_in_the_clean_stack": 1.87}, {"atom": "O231", "bonds_angstrom": {"O218": 1.441, "Si164": 1.672}, "bond_angles_degrees": [96.5], "iao_charge": -0.47, "iao_charge_in_the_clean_stack": -0.92}], "new_bonds_angstrom": {"Si164–O262": 1.62, "Si173–O262": 1.62, "O218–O231": 1.44}, "broken_bonds_angstrom": {"Si164–O218": 2.33, "Si173–O231": 3.59}, "largest_move_of_a_host_atom_angstrom": {"within 5 Å": 2.76, "beyond": 0.31}, "included_correction_for_periodic_images_eV": 0.0, "near_atoms_angstrom": {"O262": [0.0, 0.0, 0.0], "Si173": [0.86, 1.37, 0.0], "Si164": [-0.82, -1.06, -0.9], "O218": [0.86, -0.47, -2.4], "O221": [0.55, 2.16, 1.37], "O246": [-2.4, -0.99, -0.54], "O148": [0.47, 2.33, -1.23], "O238": [-0.41, -2.58, -0.6], "O231": [-0.55, -0.76, -2.52], "O228": [2.44, 1.17, -0.08], "O207": [-2.63, -0.06, 1.93], "O219": [-2.71, 1.86, 0.23], "Si180": [-3.07, -1.24, 0.91], "Si161": [-2.84, 1.52, 1.82], "Si184": [-0.23, 2.96, 2.5], "O236": [-2.5, -2.59, 1.58], "O133": [-1.73, 2.38, 2.63], "Si178": [2.03, -1.06, -3.39]}}, "change of HSE06's formation energy in a cell of twice the area, eV": -0.03, "higher_forms_without_the_electronic_search": {"r²SCAN": [{"eV_higher": 0.22, "net_spin_moment_mu_B": 0, "new_bonds_angstrom": {"Si164–O262": 1.62, "Si173–O262": 1.62, "O218–O231": 1.47}, "broken_bonds_angstrom": {"Si164–O218": 2.35, "Si173–O231": 3.5}}, {"eV_higher": 0.33, "net_spin_moment_mu_B": 0, "new_bonds_angstrom": {"Si155–O262": 1.61, "Si164–O262": 1.62, "O222–O238": 1.46}, "broken_bonds_angstrom": {"Si155–O222": 2.63, "Si164–O238": 3.49}}, {"eV_higher": 0.81, "net_spin_moment_mu_B": 0, "new_bonds_angstrom": {"Si164–O262": 1.67, "O231–O262": 1.47}, "broken_bonds_angstrom": {"Si164–O231": 2.54}}, {"eV_higher": 0.92, "net_spin_moment_mu_B": 0, "new_bonds_angstrom": {"Si164–O262": 1.65, "O238–O262": 1.5}, "broken_bonds_angstrom": {"Si164–O238": 2.22}}, {"eV_higher": 0.95, "net_spin_moment_mu_B": 0, "new_bonds_angstrom": {"Si173–O262": 1.65, "O231–O262": 1.47}, "broken_bonds_angstrom": {"Si173–O231": 2.41}}, {"eV_higher": 1.26, "net_spin_moment_mu_B": 0, "new_bonds_angstrom": {"Si167–O262": 1.64, "O204–O262": 1.48}, "broken_bonds_angstrom": {"Si167–O204": 2.45}}, {"eV_higher": 1.37, "net_spin_moment_mu_B": 0, "new_bonds_angstrom": {"Si167–O262": 1.65, "O204–O262": 1.49}}, {"eV_higher": 1.37, "net_spin_moment_mu_B": 2, "new_bonds_angstrom": {"Si155–O262": 1.62, "Si164–O262": 1.66}, "broken_bonds_angstrom": {"Si155–O238": 4.35}}, {"eV_higher": 1.41, "net_spin_moment_mu_B": 0, "new_bonds_angstrom": {"Si167–O262": 1.65, "O228–O262": 1.47}, "broken_bonds_angstrom": {"Si167–O228": 2.52}}, {"eV_higher": 1.58, "net_spin_moment_mu_B": 2}, {"eV_higher": 1.93, "net_spin_moment_mu_B": 2, "new_bonds_angstrom": {"Si164–O262": 1.66}}, {"eV_higher": 2.34, "net_spin_moment_mu_B": 0, "new_bonds_angstrom": {"O204–O262": 1.52}}]}}, {"charge": "−1", "formation_energy_eV": {"HSE06": 4.12, "HISS": 4.63, "r²SCAN": 3.12}, "in_HSE06": {"net_spin_moment_mu_B": 1, "atoms": [{"atom": "O262", "bonds_angstrom": {"Si155": 1.564, "Si164": 1.653}, "bond_angles_degrees": [164.8], "iao_charge": -0.93}, {"atom": "O238", "bonds_angstrom": {"Si164": 1.66}, "iao_charge": -0.54, "iao_charge_in_the_clean_stack": -0.92}, {"atom": "Si155", "bonds_angstrom": {"O262": 1.564, "O226": 1.608, "O217": 1.628, "O222": 1.642}, "bond_angles_degrees": [106.1, 107.0, 108.4, 109.0, 112.3, 113.6], "iao_charge": 1.84, "iao_charge_in_the_clean_stack": 1.85}], "new_bonds_angstrom": {"Si155–O262": 1.56, "Si164–O262": 1.65}, "broken_bonds_angstrom": {"Si155–O238": 4.28}, "largest_move_of_a_host_atom_angstrom": {"within 5 Å": 3.45, "beyond": 0.27}, "hirshfeld_spins": {"O238": 0.87}, "hyperfine_couplings_MHz": [{"atom": "O238", "isotope": "O-17", "isotropic": -44.8, "principal_values": [-325.9, 94.1, 97.3]}, {"atom": "O218", "isotope": "O-17", "isotropic": -44.3, "principal_values": [-65.5, -33.8, -33.7]}, {"atom": "O246", "isotope": "O-17", "isotropic": -46.6, "principal_values": [-59.2, -40.5, -40.3]}, {"atom": "Si164", "isotope": "Si-29", "isotropic": 45.3, "principal_values": [43.7, 45.4, 47.0]}], "localised_orbitals": [{"eV": 1.0, "spin": "down", "filling": 1.0, "share_on_the_near_atoms": 0.93, "largest_shares": {"O246": 0.29, "O262": 0.26, "O218": 0.18, "O231": 0.06}}, {"eV": 1.02, "spin": "up", "filling": 1.0, "share_on_the_near_atoms": 0.95, "largest_shares": {"O246": 0.37, "O262": 0.26, "O218": 0.12, "O238": 0.07}}, {"eV": 1.3, "spin": "down", "filling": 1.0, "share_on_the_near_atoms": 0.97, "largest_shares": {"O238": 0.71, "O246": 0.12}}], "included_correction_for_periodic_images_eV": 0.16, "near_atoms_angstrom": {"O231": [0.03, -0.02, -0.15], "Si173": [0.88, 1.32, 0.0], "Si164": [-0.75, -0.94, -1.32], "O246": [-2.29, -0.92, -0.5], "O221": [0.55, 2.08, 1.38], "O218": [0.64, -0.89, -2.41], "O148": [0.55, 2.35, -1.2], "O228": [2.48, 1.14, 0.0], "O262": [-0.6, -2.55, -0.99], "O238": [-1.56, -0.29, -2.62], "O207": [-2.53, -0.04, 2.01], "Si180": [-2.92, -1.2, 0.91], "O219": [-2.69, 1.85, 0.26], "Si161": [-2.78, 1.53, 1.85], "O236": [-2.4, -2.57, 1.61], "Si184": [-0.19, 3.0, 2.44], "O133": [-1.71, 2.47, 2.64], "Si155": [-0.32, -4.09, -1.08], "O217": [-0.16, -4.76, 0.4], "O226": [1.07, -4.32, -1.85], "O222": [-1.46, -4.92, -1.91]}}, "change of HSE06's formation energy in a cell of twice the area, eV": -0.03, "higher_forms_without_the_electronic_search": {"r²SCAN": [{"eV_higher": 0.71, "net_spin_moment_mu_B": 1, "new_bonds_angstrom": {"Si164–O262": 1.66}}, {"eV_higher": 1.03, "net_spin_moment_mu_B": 1, "new_bonds_angstrom": {"Si178–O262": 1.73}}, {"eV_higher": 1.13, "net_spin_moment_mu_B": 1, "new_bonds_angstrom": {"Si155–O262": 1.72, "Si164–O262": 1.59, "Si180–O238": 1.92}, "broken_bonds_angstrom": {"Si164–O238": 2.83}}]}}, {"charge": "−2", "formation_energy_eV": {"HSE06": 8.7, "HISS": 10.05, "r²SCAN": 6.89}, "in_HSE06": {"net_spin_moment_mu_B": 0, "atoms": [{"atom": "O262", "bonds_angstrom": {"Si164": 1.586, "Si155": 1.754}, "bond_angles_degrees": [123.2], "iao_charge": -0.95}, {"atom": "Si164", "bonds_angstrom": {"O262": 1.586, "O246": 1.609, "O231": 1.636, "O218": 1.674}, "bond_angles_degrees": [105.1, 106.7, 108.3, 110.0, 111.6, 114.6], "iao_charge": 1.78, "iao_charge_in_the_clean_stack": 1.85}, {"atom": "O238", "bonds_angstrom": {"Si155": 1.651, "Si180": 1.705}, "bond_angles_degrees": [130.5], "iao_charge": -0.93, "iao_charge_in_the_clean_stack": -0.92}], "new_bonds_angstrom": {"Si155–O262": 1.75, "Si164–O262": 1.59, "Si180–O238": 1.7}, "broken_bonds_angstrom": {"Si164–O238": 2.94}, "largest_move_of_a_host_atom_angstrom": {"within 5 Å": 2.13, "beyond": 0.47}, "localised_orbitals": [{"eV": 1.76, "spin": "both", "filling": 1.0, "share_on_the_near_atoms": 0.91, "largest_shares": {"O246": 0.24, "O207": 0.22, "O238": 0.17, "O222": 0.1}}, {"eV": 2.07, "spin": "both", "filling": 1.0, "share_on_the_near_atoms": 0.94, "largest_shares": {"O262": 0.25, "O226": 0.2, "O238": 0.15, "O246": 0.08}}, {"eV": 2.34, "spin": "both", "filling": 1.0, "share_on_the_near_atoms": 0.96, "largest_shares": {"O238": 0.38, "O262": 0.29, "O226": 0.07, "O236": 0.06}}, {"eV": 2.81, "spin": "both", "filling": 1.0, "share_on_the_near_atoms": 0.97, "largest_shares": {"O238": 0.52, "O246": 0.23}}], "included_correction_for_periodic_images_eV": 0.66, "near_atoms_angstrom": {"O231": [0.75, -0.11, 0.21], "Si164": [-0.09, -1.04, -0.85], "Si173": [1.31, 1.37, 0.15], "O246": [-1.65, -0.69, -0.7], "O148": [0.66, 2.14, -1.12], "O218": [0.57, -0.7, -2.35], "O262": [0.17, -2.55, -0.43], "O221": [1.0, 2.22, 1.47], "O207": [-2.31, -0.4, 1.63], "Si180": [-2.56, -1.69, 0.38], "O228": [2.9, 1.37, 0.04], "Si161": [-2.67, 1.13, 1.67], "O133": [-1.51, 2.16, 2.24], "O219": [-3.09, 1.57, 0.17], "Si184": [-0.11, 2.93, 2.37], "O238": [-2.26, -3.01, -0.64], "O236": [-2.45, -2.75, 1.7], "Si155": [-0.87, -3.87, -0.91]}}, "change of HSE06's formation energy in a cell of twice the area, eV": -0.22, "higher_forms_without_the_electronic_search": {"HSE06": [{"eV_higher": 0.05, "net_spin_moment_mu_B": 0, "new_bonds_angstrom": {"Si155–O262": 1.73, "Si164–O262": 1.65}}], "r²SCAN": [{"eV_higher": 0.07, "net_spin_moment_mu_B": 0, "new_bonds_angstrom": {"Si155–O262": 1.73, "Si164–O262": 1.65}}, {"eV_higher": 0.21, "net_spin_moment_mu_B": 0, "new_bonds_angstrom": {"Si164–O262": 1.73, "Si178–O262": 1.69}}, {"eV_higher": 0.25, "net_spin_moment_mu_B": 0, "new_bonds_angstrom": {"Si164–O262": 1.65, "Si173–O262": 1.75}}, {"eV_higher": 0.63, "net_spin_moment_mu_B": 0, "new_bonds_angstrom": {"Si155–O262": 1.55, "Si164–O262": 1.71}, "broken_bonds_angstrom": {"Si155–O238": 4.34}}]}}], "to_add_to_HSE06's_formation_energies_eV": {"with O from amorphous SiO₂ that is in equilibrium with the element Si": 4.29}, "charges_tried_and_not_held": {"HSE06": {"+1": "the charge or a change of bonds went elsewhere in the stack"}, "r²SCAN": {"+2": "a hole lay in the stack's own filled states, wholly or in part"}}, "agreement_of_the_functionals": {"formation_energies_of_one_sign": "3 of 3"}, "run_times": ["r²SCAN relaxation in our DFT code, 18 runs (261 to 262 atoms): 148 to 2,107 s each on 16 vCPUs (AMD EPYC, Intel Xeon, Intel Xeon 6975P-C).", "search of the defect's forms with the learned potential PET-MAD, 2 runs (262 atoms): 646 to 999 s each on 16 vCPUs (AMD EPYC).", "r²SCAN single point with a search for lower states in our DFT code, 5 runs (261 to 262 atoms): 239 to 641 s each on 16 vCPUs (AMD EPYC, Intel Xeon).", "r²SCAN rough single points on the proposed forms in our DFT code, 8 runs (262 atoms): 121 to 462 s each on 16 vCPUs (AMD EPYC, Intel Xeon, Intel Xeon 6975P-C, Intel Xeon Platinum 8488C).", "relaxations with a learned potential, and not DFT, 7 runs (262 atoms): 8 to 19 s each on one shared H100.", "r²SCAN relaxation in our DFT code, 20 runs (261 to 262 atoms): 15 to 33 s each on one H100.", "r²SCAN single point with a search for lower states in our DFT code, 2 runs (262 atoms): 17 s each on one H100.", "HSE06 relaxation in our DFT code (261 atoms): 552 s on 16 vCPUs (AMD EPYC).", "HSE06 single point with a search for lower states in our DFT code (261 atoms): 51 s on one H200.", "HSE06 relaxation in our DFT code, 8 runs (262 to 523 atoms): 22 to 129 s each on one H100.", "HSE06 single point with a search for lower states in our DFT code, 5 runs (262 atoms): 54 to 276 s each on one H100.", "HISS single point with a search for lower states in our DFT code, 4 runs (261 to 262 atoms): 70 to 83 s each on one H100.", "TASK single point with a search for lower states in our DFT code, 3 runs (262 atoms): 17 s each on one H100.", "TASK single point with a search for lower states in our DFT code (261 atoms): 261 s on 16 vCPUs (AMD EPYC).", "HSE06 relaxation in our DFT code (522 atoms): 51 s on one H200."]}